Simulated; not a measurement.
{"formula": "Li2P2S6", "space_group": "C2/m", "property": "large polarons", "method": {"name": "r²SCAN, by Fröhlich's model and Feynman's solution of it, from the band masses, the Born charges and the vibrations at Γ", "program": "dft", "known_error": "In our tests on six simple semiconductors and halides, the electrons' coupling lay within 20% of the value that follows from measurements in five (listed by Devreese, arXiv:cond-mat/0004497) and was half of it in CuCl (whose measured phonon we took from memory), and holes, edges of d or f bands and compounds of Pb, Bi or Po weren't tested."}, "notes": ["Masses are in electron masses, at the polar phonons' energy from each band edge, and α is the Fröhlich coupling. The model leaves out short-range forces, which can trap a carrier whatever its α.", "Here k is in the reciprocal vectors of the cell that is given.", "The remaining notes are on the crystal's structure and ground state.", "The gap in r²SCAN is typically 20 to 30% too narrow, by our tests."], "caution": "Some of these results are doubtful; see the notes after them.", "structure": {"cell": {"a": 11.231, "b": 7.065, "c": 6.61, "beta": 125.88}, "sites": [["Li", "4g", 0, 0.2423, 0], ["P", "4i", 0.1519, 0, 0.5769], ["S", "4h", 0, 0.2205, 0.5], ["S", "4i", 0.1943, 0, 0.3226], ["S", "4i", 0.3199, 0, 0.9344]], "relaxed_in": "r²SCAN", "starting_structure": "a measured one from the Crystallography Open Database"}, "values": {"electron_frohlich_coupling": 2.9, "electron_polaron_binding_meV": 99, "electron_polaron_mass_m_e": 3.0, "hole_frohlich_coupling": 2.32, "hole_polaron_binding_meV": 80, "hole_polaron_mass_m_e": 1.9, "mean_longitudinal_polar_phonon_meV": 33}, "ground_state": {"method": "r²SCAN", "program": "dft", "energy_above_hull_meV_per_atom": 16, "magnetic_order": "none"}, "notes_on_the_results": {"notes": ["ε∞ is 4.66 and ε₀ is 8.91, and 1/ε∞ − 1/ε₀, as a mean over directions, is 0.0988. The longitudinal polar modes that screen most lie between 8 and 80 meV. One mean stands for them only roughly.", "Electrons, at the zone-boundary point k = (0, 0, 0.5): the conductivity mass is 1.6, and α uses ⟨√m⟩² = 1.7. Summed over the polar modes, α is 2.90, and with a mean phonon of 33 meV the length √(ħ/2mω) is 8.2 Å. The polaron is bound by 98.8 meV, and its mass is 3.0. By direction and band, the masses run from about 1.1 to 3.5 or more, so one mass stands for them only roughly.", "Holes, at Γ: the conductivity mass is 1.1, and α uses ⟨√m⟩² = 1.2. Summed over the polar modes, α is 2.32, and with a mean phonon of 33 meV the length √(ħ/2mω) is 9.6 Å. The polaron is bound by 79.9 meV, and its mass is 1.9. With the band's anisotropy, the coupling is taken to add to the polaron's mass as α = 2.73 would in a round band. By direction and band, the masses run from about 0.63 to 2.7 or more, so one mass stands for them only roughly. Another valley at a point near k = (0, 0.58, 0), 0.09 eV further from the gap, is left out.", "The lowest vibration at Γ, at 29 cm⁻¹, is too near zero to tell whether the crystal would distort."]}, "run_times": {"this_property": ["r²SCAN DFPT Γ-point phonons, permittivity and Born charges with their ground state (10 atoms, 4×4×4 k-mesh, further k-points of its own for the field's response): 23 s on 16 vCPUs (Intel Xeon).", "r²SCAN DFPT Γ-point phonons with their ground state (10 atoms, 288 k-points): 44 s on 16 vCPUs (Intel Xeon).", "r²SCAN single point with band energies, 2 runs (10 atoms, 48 k-points, bands at 105 k-points): 5 to 8 s each on 16 vCPUs (Intel Xeon).", "r²SCAN single point with band energies, 4 runs (10 atoms, 48 k-points, bands at 8 k-points): 6 to 7 s each on 4 vCPUs (Intel Xeon), summing to 25 s.", "Together these used 23 vCPU-minutes."]}}